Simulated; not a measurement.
{"formula": "LaScRuSi2", "space_group": "I-4m2", "property": "electric field gradients and quadrupole couplings", "method": {"name": "r²SCAN", "program": "our DFT code", "known_error": "In our tests on 74 crystals, 83 quadrupole couplings of various elements lay typically 10% from the measured ones, and within 25% four times in five, though small ones can be far off."}, "notes": ["The gradients are for atoms at rest. Vzz is the tensor's principal value of largest size. A coupling is the size of eQVzz/h, for the isotope's tabulated quadrupole moment Q (Stone, IAEA, INDC(NDS)-0833, 2021)."], "caution": "Some of these results are doubtful; see the notes after them.", "values": {"sites": {"La": {"Vzz_1e21_V_per_m2": -1.07, "asymmetry": 0.0, "isotope": "139La", "quadrupole_coupling_size_MHz": 5.35, "highest_NQR_line_MHz": 1.15}, "Sc": {"Vzz_1e21_V_per_m2": 1.36, "asymmetry": 0.0, "Vzz_axis": "along c", "isotope": "45Sc", "quadrupole_coupling_size_MHz": 7.25, "highest_NQR_line_MHz": 1.55}, "Ru": {"Vzz_1e21_V_per_m2": -1.92, "asymmetry": 0.0, "isotope": "101Ru", "quadrupole_coupling_size_MHz": 21.3, "highest_NQR_line_MHz": 6.4}, "Si": {"Vzz_1e21_V_per_m2": -3.66, "asymmetry": 0.3}}}, "structure": {"cell": {"a": 4.142, "c": 11.365}, "sites": [["La", "2a", 0, 0, 0], ["Sc", "2c", 0, 0.5, 0.25], ["Ru", "2d", 0, 0.5, 0.75], ["Si", "4e", 0, 0, 0.3916]], "relaxed_in": "r²SCAN", "starting_structure": "a calculated one from the Alexandria database"}, "ground_state": {"method": "r²SCAN", "program": "our DFT code", "energy_above_hull_meV_per_atom": 113, "magnetic_order": "none"}, "repeats": [{"of": "a calculation of field gradients", "report": ["Electric field gradients at Sc, by VASP in r²SCAN, for the crystal at rest. Vzz is the tensor's principal value of largest size, in 10²¹ V/m², and η its asymmetry. C_Q is the size of eQVzz/h, for ⁴⁵Sc, which has spin 7/2 and Q = −220 mb. Every atom is held where it was in our DFT code's calculation of the field gradients.", "Sc: Vzz = +1.43 along c and η = 0, so ⁴⁵Sc has C_Q = 7.58 MHz and its highest NQR line at 1.62 MHz.", "Vzz at other sites: La −0.92, Ru −2.33, Si −3.78.", "In our tests in r²SCAN, gradients of over 10²¹ V/m² differed between the two codes by 2.5% in the median, and by 14% or more at one site in ten.", "The number of sites follows from the structure, which the repeat holds, so it isn't checked."]}], "notes_on_the_results": {"notes": ["At La, Ru and Si, a coarser mesh of k-points may change the gradient by up to a quarter, or by 0.04 × 10²¹ V/m² where it is small."]}, "run_times": {"this_property": ["Our DFT code, r²SCAN single point with electric field gradients, 2 runs (5 atoms): 14 s (1,944 k-points) and 30 s (4,000 k-points) on 4 vCPUs (AMD EPYC)."]}}